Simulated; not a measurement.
{"formula": "Ca2Pd3Ge4Si", "space_group": "P-4m2", "property": "plasma frequency and Fermi velocity", "method": {"name": "r²SCAN", "program": "The DFT code and BoltzTraP2 26.3.1", "known_error": "In our tests on 28 metals, its plasma frequencies missed the measured ones by 13% in the median and were mostly too high, most of all in the magnets Fe and FeSn, at 1.7 and 2.6 times the measured."}, "notes": ["BoltzTraP2 interpolated the bands from 288 irreducible k-points. The sums over the Fermi surface are at 300 K, without spin–orbit coupling. The plasma frequency is Drude's, unscreened. All electrons are taken to have one mean free path λ, which isn't calculated. Correlations that make electrons heavier are left out."], "structure": {"cell": {"a": 4.076, "c": 11.147}, "sites": [["Ca", "2g", 0, 0.5, 0.2497], ["Pd", "1a", 0, 0, 0], ["Pd", "2g", 0, 0.5, 0.6393], ["Ge", "1c", 0.5, 0.5, 0.5], ["Ge", "1d", 0, 0, 0.5], ["Ge", "2g", 0, 0.5, 0.8596], ["Si", "1b", 0.5, 0.5, 0]], "relaxed_in": "r²SCAN", "starting_structure": "a calculated one from the Alexandria database"}, "values": {"plasma_frequency_eV": 4.34, "rms_fermi_velocity_1e5_m_per_s": 6.11, "resistivity_times_mean_free_path_1e-16_ohm_m2": 17.0, "lowest_plasma_frequency_eV": 2.93, "highest_plasma_frequency_eV": 4.9, "resistivity_times_mean_free_path_along_best_axis_1e-16_ohm_m2": 13.9, "resistivity_times_mean_free_path_along_worst_axis_1e-16_ohm_m2": 30.0}, "ground_state": {"method": "r²SCAN", "program": "dft", "energy_above_hull_meV_per_atom": 87, "magnetic_order": "none"}, "notes_on_the_results": {"notes": ["The plasma frequency is 4.90 eV in the ab plane and 2.93 along c, with a root mean square of 4.34. On their own k-mesh, these sums have 0.36 states per eV and atom at the Fermi level.", "The resistivity times λ is 13.9 × 10⁻¹⁶ Ω m² in the ab plane and 30.0 along c, with a harmonic mean of 17.0."]}, "run_times": {"this_property": ["r²SCAN single point with band energies (10 atoms, 256 k-points, bands at 50 k-points): 32 s on 4 vCPUs (Intel Xeon).", "r²SCAN single point with band energies, 4 runs (10 atoms, 256 k-points): from 16 s (bands at 288 k-points) to 33 s (bands at 320 k-points) on 16 vCPUs, summing to 1.7 min.", "BoltzTraP2, band interpolation and Boltzmann transport, 3 runs (10 atoms, 6 bands): from 3 s (288 irreducible k-points) to 4 s (115 irreducible k-points) on 4 vCPUs (AMD EPYC), summing to 11 s.", "Together these used 30 vCPU-minutes."]}}